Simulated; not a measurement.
{"formula": "V2Mo13", "space_group": "P-1", "property": "electric field gradients and quadrupole couplings", "method": {"name": "r²SCAN", "program": "dft", "known_error": "In our tests on 74 crystals, 83 quadrupole couplings of various elements lay typically 10% from the measured ones, and within 25% four times in five, though small ones can be far off."}, "notes": ["The gradients are for atoms at rest. Vzz is the tensor's principal value of largest size. A coupling is the size of eQVzz/h, for the isotope's tabulated quadrupole moment Q (Stone, IAEA, INDC(NDS)-0833, 2021). A site's number counts its element's sites in the structure's order."], "caution": "Some of these results are doubtful; see the notes after them.", "values": {"sites": {"V": {"Vzz_1e21_V_per_m2": 0.19, "asymmetry": 0.62, "Vzz_axis": "towards a neighbouring Mo", "isotope": "51V", "quadrupole_coupling_size_MHz": 0.243, "highest_NQR_line_MHz": 0.05}, "Mo1": {"Vzz_1e21_V_per_m2": 0.54, "asymmetry": 0.08, "isotope": "95Mo", "quadrupole_coupling_size_MHz": 0.287, "highest_NQR_line_MHz": 0.086}, "Mo2": {"Vzz_1e21_V_per_m2": null}, "Mo3": {"Vzz_1e21_V_per_m2": null}, "Mo4": {"Vzz_1e21_V_per_m2": null}, "Mo5": {"Vzz_1e21_V_per_m2": null}, "Mo6": {"Vzz_1e21_V_per_m2": null}, "Mo7": {"Vzz_1e21_V_per_m2": null}}}, "structure": {"cell": {"a": 5.189, "b": 6.992, "c": 6.997, "alpha": 66.42, "beta": 82.24, "gamma": 82.14}, "sites": [["V", "2i", 0.1321, 0.4665, 0.802], ["Mo", "1a", 0, 0, 0], ["Mo", "2i", 0.0655, 0.7312, 0.4012], ["Mo", "2i", 0.1987, 0.2025, 0.1981], ["Mo", "2i", 0.2657, 0.9313, 0.6004], ["Mo", "2i", 0.332, 0.6645, 0.001], ["Mo", "2i", 0.3991, 0.4011, 0.3999], ["Mo", "2i", 0.4657, 0.1346, 0.8003]], "relaxed_in": "r²SCAN", "starting_structure": "a calculated one from the Open Quantum Materials Database"}, "ground_state": {"method": "r²SCAN", "program": "dft", "energy_above_hull_meV_per_atom": 1, "magnetic_order": "none"}, "notes_on_the_results": {"notes": ["In 10²¹ V/m², Vzz comes out as +0.31 (asymmetry 0.77) at Mo2, +0.24 (asymmetry 0.23) at Mo3, −0.22 (asymmetry 0.25) at Mo4, +0.26 (asymmetry 0.77) at Mo5, +0.27 (asymmetry 0.33) at Mo6 and −0.32 (asymmetry 0.93) at Mo7. That isn't given as a value, since it changes much with the k-points.", "At V, a coarser mesh of k-points changes the gradient by 22%.", "By Löwdin's projections, V's d orbitals hold 3.85 electrons, and dxy + dx²−y² − (dxz + dyz)/2 − dz² is +0.01, with z along the axis of Vzz. These counts move charge from anions to cations, so they compare only between sites with like neighbours, and to about 0.03 electron. A positive imbalance makes Vzz more positive, but uneven p orbitals, which aren't counted, often outweigh it.", "At Mo1, a coarser mesh of k-points may change the gradient by up to a quarter, or by 0.04 × 10²¹ V/m² where it is small.", "Where the asymmetry is near 1, Vzz's sign and axis say little."]}, "run_times": {"this_property": ["r²SCAN single point with electric field gradients, 2 runs (15 atoms): 25 s (420 k-points) and 49 s (864 k-points) on 16 vCPUs (AMD EPYC).", "r²SCAN single point (15 atoms, 420 k-points): 47 s on 16 vCPUs (AMD EPYC).", "Together these used 32 vCPU-minutes."]}}